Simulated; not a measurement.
{"formula": "C12H16N2O5", "space_group": "P-1", "property": "Bader charges", "method": {"name": "r²SCAN+rVV10, with Bader's analysis of the density", "program": "our DFT code", "known_error": "In our tests on over 100 crystals, our DFT code's and VASP's mean charges of an element differed by 0.01 e in the median, and by about 0.3 e at most, in perchlorates, where our DFT code's match a calculation with all the electrons."}, "notes": ["Sites are numbered by element in the order of the structure's list, and are given only where an element's atoms differ by 0.05 e or more.", "A Bader charge is not an oxidation state: in a salt it's usually smaller, and in an alloy it also counts how the atoms share the space.", "Our own script averages the atoms' charges, and gives any maximum of the density on a bond between two like atoms of a non-metal or metalloid to those atoms.", "The remaining notes are on the crystal's structure and ground state.", "In a crystal of molecules, the gap in r²SCAN+rVV10 was typically 35 to 45% narrower than by G₀W₀ in our tests."], "structure": {"cell": {"a": 4.905, "b": 5.129, "c": 23.793, "alpha": 91.39, "beta": 91.31, "gamma": 95.13}, "sites": [["C", "2i", 0.0514, 0.4329, 0.0988], ["C", "2i", 0.0636, 0.2411, 0.2932], ["C", "2i", 0.0609, 0.9013, 0.9807], ["C", "2i", 0.0867, 0.0111, 0.5271], ["C", "2i", 0.0772, 0.9779, 0.7978], ["C", "2i", 0.1122, 0.7757, 0.7538], ["C", "2i", 0.1394, 0.4082, 0.6698], ["C", "2i", 0.1486, 0.2179, 0.0626], ["C", "2i", 0.2361, 0.768, 0.5353], ["C", "2i", 0.3119, 0.5989, 0.7575], ["C", "2i", 0.3255, 0.4129, 0.7147], ["C", "2i", 0.4425, 0.7813, 0.5831], ["H", "2i", 0.0453, 0.959, 0.4372], ["H", "2i", 0.0888, 0.5998, 0.543], ["H", "2i", 0.1384, 0.7455, 0.0054], ["H", "2i", 0.1464, 0.2641, 0.6359], ["H", "2i", 0.1654, 0.6602, 0.1629], ["H", "2i", 0.2194, 0.1057, 0.2987], ["H", "2i", 0.2366, 0.9973, 0.9593], ["H", "2i", 0.2344, 0.184, 0.5264], ["H", "2i", 0.2191, 0.069, 0.0904], ["H", "2i", 0.272, 0.416, 0.3853], ["H", "2i", 0.2661, 0.194, 0.8621], ["H", "2i", 0.3341, 0.3026, 0.0424], ["H", "2i", 0.3386, 0.7135, 0.497], ["H", "2i", 0.4511, 0.6028, 0.7937], ["H", "2i", 0.4761, 0.9947, 0.8247], ["H", "2i", 0.4766, 0.2714, 0.7156], ["O", "2i", 0.1456, 0.9208, 0.199], ["O", "2i", 0.1587, 0.4619, 0.9101], ["O", "2i", 0.2236, 0.5022, 0.1415], ["O", "2i", 0.4063, 0.4202, 0.419], ["O", "2i", 0.4675, 0.9515, 0.6202], ["N", "2i", 0.0504, 0.4209, 0.334], ["N", "2i", 0.2862, 0.0457, 0.8334]], "relaxed_in": "r²SCAN+rVV10", "starting_structure": "a measured one from the Crystallography Open Database"}, "values": {"mean_charges_e": {"C": 0.5, "H": 0.19, "O": -1.25, "N": -1.33}, "charges_of_unlike_sites_e": {"C1": 1.65, "C2": 0.58, "C3": 0.05, "C4": 0.03, "C5": 1.52, "C6": -0.02, "C7": 0.55, "C8": 0.0, "C9": -0.01, "C10": -0.04, "C11": -0.01, "C12": 1.65, "H1": 0.0, "H2": 0.04, "H3": 0.01, "H4": 0.13, "H5": 0.65, "H6": 0.12, "H7": 0.01, "H8": 0.01, "H9": 0.04, "H10": 0.63, "H11": 0.51, "H12": 0.06, "H13": 0.07, "H14": 0.1, "H15": 0.49, "H16": 0.1}, "mean_basin_volumes_Å3": {"C": 8.1, "H": 5.2, "O": 16.9, "N": 15.2}}, "ground_state": {"method": "r²SCAN+rVV10", "program": "our DFT code", "energy_above_hull_meV_per_atom": 138, "magnetic_order": "none"}, "notes_on_the_results": {"notes": ["The remaining notes are on the crystal's structure and ground state.", "Its volume ends 7% smaller than in the measured structure from which it began. The calculation leaves out thermal and zero-point expansion."]}, "run_times": {"this_property": ["Our DFT code, r²SCAN+rVV10 single point with Bader charges (70 atoms, 72 k-points): 46 s on 16 vCPUs (Intel Xeon)."]}}